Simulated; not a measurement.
{"formula": "HfNbNiGe2", "space_group": "C2/m", "property": "Bader charges", "method": {"name": "r²SCAN, with Bader's analysis of the density", "program": "our DFT code", "known_error": "In our tests on over 100 crystals, our DFT code's and VASP's mean charges of an element differed by 0.01 e in the median, and by about 0.3 e at most, in perchlorates, where our DFT code's match a calculation with all the electrons."}, "notes": ["Sites are numbered by element in the order of the structure's list, and are given only where an element's atoms differ by 0.05 e or more.", "A Bader charge is not an oxidation state: in a salt it's usually smaller, and in an alloy it also counts how the atoms share the space.", "Our own script averages the atoms' charges, and gives any maximum of the density on a bond between two like atoms of a non-metal or metalloid to those atoms.", "Electrons between the atoms, as in an electride, count as an atom's unless the density has a maximum there.", "The values leave out spin–orbit coupling."], "structure": {"cell": {"a": 9.646, "b": 3.898, "c": 9.461, "beta": 118.07}, "sites": [["Hf", "4i", 0.0082, 0, 0.1791], ["Nb", "4i", 0.1875, 0, 0.604], ["Ni", "4i", 0.2886, 0, 0.1594], ["Ge", "4i", 0.3468, 0, 0.9353], ["Ge", "4i", 0.4666, 0, 0.6124]], "relaxed_in": "r²SCAN", "starting_structure": "a calculated one from the Open Quantum Materials Database"}, "values": {"mean_charges_e": {"Hf": 1.55, "Nb": 0.94, "Ni": -0.68, "Ge": -0.9}, "charges_of_unlike_sites_e": {"Ge1": -0.69, "Ge2": -1.11}, "mean_basin_volumes_Å3": {"Hf": 13.8, "Nb": 16.1, "Ni": 13.4, "Ge": 17.6}}, "ground_state": {"method": "r²SCAN", "program": "our DFT code", "energy_above_hull_meV_per_atom": 61, "magnetic_order": "none"}, "run_times": {"this_property": ["Our DFT code, r²SCAN single point with Bader charges (10 atoms, 540 k-points): 22 s on 16 vCPUs (Intel Xeon)."]}}